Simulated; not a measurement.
{"material": "HfPd₃ on In₂AsP(001)", "family": "metallic compounds on III–V and II–VI semiconductors", "design": {"semiconductor": "In2AsP", "face": "(001)", "contact": "HfPd3"}, "name": "HfPd₃ on In₂AsP(001)", "semiconductor": "In2AsP", "semiconductor_face": "(001)", "contact": "HfPd3", "contact_structure": "relaxed from COD 1523506", "contact_space_group": "P6_3/mmc", "spin": "none, so any magnetic order is left out", "terminating_element": null, "segregated_element": null, "method": "Periodic cells of alternating semiconductor and contact, each with two interfaces and its own orientation of the contact, which takes the strain. The learned potential PET-MAD chose each cell's endings and arrangement. Our DFT code then relaxed all but the semiconductor's middle in r²SCAN (PAW, 480 eV). A barrier joins r²SCAN's Fermi level to the bulk's HSE06 band edges through the electrostatic potential in that middle, with spin–orbit coupling in the valence edge. It and the interface energy are means of the cell's two interfaces. The interface energy is against the bulk semiconductor and the strained contact, whose strain energy is the learned potential's, at the chemical potentials given, which are in the middle of any range that is left free, and against the pure element for any added atoms. That with no reservoir has each cell at the potentials that favour it least, of those that the two crystals allow with the difference between the two mixed elements held as given. A relaxation has settled once its forces are under 0.12 eV/Å and the next step promises under 0.03 eV, or once they are under 0.35 eV/Å and two steps have gained under 0.03 eV.", "check_against_measurements": {"summary": "This method failed its comparison with measurements on such contacts. Against 47 published barriers of cleanly laid contacts on III–V crystals, nearly all pure metals and two on an antimony-covered face, it was 0.30 eV off (root mean square), and 0.19 eV too low on average. The difference between two contacts on one crystal was 0.22 eV off, which is worse than the 0.17 eV of predicting none, though the difference between two semiconductors under one metal did beat that. These compounds, the ordered alloys and interface energies are unchecked. So these values are this method's, and aren't known to be a real contact's.", "properties": {}}, "notes": ["arsenic's chemical potential is against its layers as r²SCAN relaxed them, which lie much further apart than in grey arsenic", "every interface is clean and at 0 K; the search lets the outer 3 to 4 Å of each crystal mix, which for a reactive metal can take up most or all of the contact, as that may be only 11 Å thick", "the search is short and can miss the lowest arrangement, and the barriers have no image lowering or band bending", "the k-mesh is shifted to leave out the zone's centre, so states at a band's very edge aren't sampled; a negative barrier means that the Fermi level lies in the band, and its size is rough", "VASP supplied the band edges' small steps from the k-mesh to the true extrema, and the spin–orbit shift", "the two mixed elements' chemical potentials differ as the energies of formation of InAs and InP do, or as nearly as the contact allows", "In₂AsP is an ordered crystal, which stands for the alloy with equal parts"], "caution": "Some of these results are doubtful; see the notes after them.", "electron_barrier_eV": 0.06, "hole_barrier_eV": 0.69, "hse06_band_gap_eV": 0.75, "interface_energy_J_per_m2": 0.97, "interface_energy_with_no_reservoir_J_per_m2": 1.33, "values_are": "means over the cells", "cells_without_a_result": 0, "barrier_standard_error_eV": 0.1, "barrier_standard_error_is": "from the 0.14 eV by which such a contact's cells usually scatter", "chemical_potentials_against_the_elements_eV": {"In": -0.37, "As": -0.39, "P": -0.37, "Hf": -1.78, "Pd": -0.59}, "cells": [{"contact_face": "(10-10)", "contact_strains_percent": [6.9, -2.4], "area_angstrom2": 108.3, "formula": "As29Hf18In54P30Pd61", "electron_barrier_eV": 0.09, "hole_barrier_eV": 0.66, "interface_energy_J_per_m2": 0.95, "rough_electron_barriers_at_the_semiconductors_upper_and_lower_faces_from_the_field_in_its_middle_eV": [0.17, 0.01], "k_mesh": [4, 2, 1], "largest_force_eV_per_angstrom": 0.111, "relaxation_settled": true, "thickest_mixed_layer_angstrom": 0.5, "contact_atoms": 79, "contact_atoms_over_3.6_angstrom_from_the_semiconductors": 41, "structure_from_the_learned_potential": {"lattice_angstrom": [[4.247, 4.248, 0.0], [-12.742, 12.744, 0.0], [5.636, -6.012, 39.648]], "species": ["Pd", "Pd", "Pd", "Pd", "Hf", "Hf", "Pd", "Pd", "Pd", "Pd", "Pd", "Pd", "Pd", "Pd", "Pd", "Pd", "Hf", "Hf", "Pd", "Pd", "P", "Pd", "P", "P", "Pd", "Pd", "P", "P", "P", "As", "In", "In", "In", "In", "In", "In", "As", "As", "As", "As", "As", "As", "In", "In", "In", "In", "In", "In", "P", "P", "P", "P", "P", "P", "In", "In", "In", "In", "In", "In", "As", "As", "As", "As", "As", "As", "In", "In", "In", "In", "In", "In", "P", "P", "P", "P", "P", "P", "In", "In", "In", "In", "In", "In", "As", "As", "As", "As", "As", "As", "In", "In", "In", "In", "In", "In", "P", "P", "P", "P", "P", "P", "In", "In", "In", "In", "In", "In", "As", "As", "As", "As", "As", "As", "In", "In", "In", "In", "In", "In", "P", "P", "P", "P", "P", "P", "In", "In", "In", "In", "In", "In", "As", "As", "As", "As", "Pd", "Pd", "Pd", "Pd", "Pd", "Pd", "Pd", "Pd", "Pd", "Pd", "Hf", "Hf", "Pd", "Pd", "Pd", "Pd", "Hf", "Hf", "Pd", "Hf", "Hf", "Pd", "Pd", "Pd", "Pd", "Pd", "Pd", "Pd", "Hf", "Hf", "Pd", "Pd", "Pd", "Pd", "Pd", "Pd", "Pd", "Pd", "Pd", "Pd", "Pd", "Pd", "Hf", "Hf", "Pd", "Pd", "Pd", "Pd", "Hf", "Hf", "Pd", "Pd", "Hf", "Hf", "Pd", "Pd"], "cartesian_positions_angstrom": [[-5.277, 11.841, -17.442], [1.093, 5.486, -17.368], [-1.086, 3.337, -17.37], [-7.425, 9.637, -17.403], [-11.636, 11.76, -16.604], [-5.296, 5.451, -16.491], [-9.493, 13.961, -16.547], [-3.152, 7.602, -16.405], [0.557, 1.676, -15.939], [-3.663, 10.28, -15.883], [2.772, 3.904, -15.844], [-0.501, 7.13, -15.724], [-8.915, 11.327, -15.842], [-5.781, 8.111, -15.735], [-2.608, 4.988, -15.656], [-6.886, 13.288, -15.764], [-6.348, 10.682, -15.118], [0.069, 4.346, -15.051], [-2.063, 2.308, -14.97], [-8.451, 8.593, -14.96], [-3.892, 6.583, -14.28], [-10.706, 12.878, -14.204], [-10.419, 10.547, -14.137], [1.908, 2.544, -14.118], [-8.51, 14.895, -13.899], [-1.846, 10.214, -13.846], [0.312, 6.442, -13.544], [-4.267, 10.617, -13.547], [-8.371, 10.486, -13.28], [-0.392, 2.329, -13.214], [-4.333, 4.441, -12.315], [-4.131, 8.36, -12.272], [-8.501, 12.891, -12.096], [-8.46, 16.81, -12.054], [-4.18, 12.578, -11.858], [-0.028, 4.596, -11.748], [-2.092, 8.467, -10.579], [-2.3, 4.362, -10.53], [-6.202, 8.425, -10.53], [-6.395, 12.723, -10.485], [-10.603, 12.747, -10.478], [2.183, 4.273, -10.436], [-6.369, 10.572, -8.964], [-10.612, 10.606, -8.942], [-2.135, 6.422, -8.926], [-2.119, 10.574, -8.965], [2.116, 2.119, -8.924], [2.126, 6.452, -8.955], [-4.247, 10.62, -7.501], [-8.495, 10.62, -7.501], [0.0, 6.372, -7.501], [-4.247, 6.372, -7.501], [-8.495, 14.868, -7.501], [0.0, 2.124, -7.501], [-4.247, 12.744, -6.048], [-8.495, 12.744, -6.048], [0.0, 8.496, -6.048], [-4.247, 8.496, -6.048], [0.0, 0.0, -6.048], [0.0, 4.248, -6.048], [-6.371, 12.744, -4.501], [-10.618, 12.744, -4.501], [-2.124, 8.496, -4.501], [-6.371, 8.496, -4.501], [2.124, 4.248, -4.501], [-2.124, 4.248, -4.501], [-6.371, 10.62, -2.952], [-10.618, 10.62, -2.952], [-2.124, 6.372, -2.952], [-2.124, 10.62, -2.952], [2.124, 2.124, -2.952], [2.124, 6.372, -2.952], [-4.247, 10.62, -1.5], [-8.495, 10.62, -1.5], [0.0, 6.372, -1.5], [-4.247, 6.372, -1.5], [-8.495, 14.868, -1.5], [0.0, 2.124, -1.5], [-4.247, 12.744, -0.047], [-8.495, 12.744, -0.047], [0.0, 8.496, -0.047], [-4.247, 8.496, -0.047], [0.0, 0.0, -0.047], [0.0, 4.248, -0.047], [-6.371, 12.744, 1.5], [-10.618, 12.744, 1.5], [-2.124, 8.496, 1.5], [-6.371, 8.496, 1.5], [2.124, 4.248, 1.5], [-2.124, 4.248, 1.5], [-6.371, 10.62, 3.048], [-10.618, 10.62, 3.048], [-2.124, 6.372, 3.048], [-2.124, 10.62, 3.048], [2.124, 2.124, 3.048], [2.124, 6.372, 3.048], [-4.247, 10.62, 4.501], [-8.495, 10.62, 4.501], [0.0, 6.372, 4.501], [-4.247, 6.372, 4.501], [-8.495, 14.868, 4.501], [0.0, 2.124, 4.501], [-4.247, 12.744, 5.954], [-8.495, 12.744, 5.954], [0.0, 8.496, 5.954], [-4.247, 8.496, 5.954], [0.0, 0.0, 5.954], [0.0, 4.248, 5.954], [-6.371, 12.744, 7.501], [-10.618, 12.744, 7.501], [-2.124, 8.496, 7.501], [-6.371, 8.496, 7.501], [2.124, 4.248, 7.501], [-2.124, 4.248, 7.501], [-6.355, 10.659, 9.036], [-10.654, 10.622, 9.076], [-2.167, 6.357, 9.062], [-2.14, 10.584, 9.007], [2.174, 2.11, 9.044], [2.159, 6.396, 9.053], [-4.218, 10.637, 10.482], [-0.017, 6.368, 10.469], [0.07, 2.112, 10.492], [-8.494, 10.65, 10.481], [-4.322, 6.322, 10.515], [-8.505, 14.972, 10.614], [-4.942, 8.522, 11.754], [-8.57, 12.761, 11.934], [0.486, 4.28, 11.913], [-7.912, 8.554, 11.909], [-0.165, 8.441, 12.003], [3.814, 4.391, 12.154], [-6.007, 12.356, 13.054], [-1.917, 3.612, 13.044], [-10.339, 14.241, 13.978], [-3.711, 7.847, 14.041], [1.981, 4.063, 14.151], [-6.476, 8.51, 14.227], [-9.75, 11.718, 14.313], [-0.182, 1.997, 14.29], [-1.23, 7.446, 14.327], [-3.307, 5.29, 14.342], [-4.501, 10.621, 14.353], [-7.628, 13.75, 14.405], [-4.922, 13.331, 15.048], [1.391, 6.768, 15.028], [-0.584, 4.821, 15.083], [-7.202, 11.02, 15.104], [-9.22, 15.338, 15.974], [-4.955, 6.874, 15.943], [-11.368, 13.217, 16.007], [-2.839, 9.071, 15.975], [-3.368, 11.698, 16.658], [2.992, 5.245, 16.682], [0.884, 3.168, 16.669], [-0.165, 8.466, 16.674], [-6.556, 14.84, 16.754], [-5.539, 9.511, 16.701], [-2.268, 6.36, 16.711], [-8.704, 12.695, 16.784], [-6.058, 12.165, 17.47], [-1.746, 3.704, 17.436], [0.36, 5.807, 17.478], [-8.159, 10.07, 17.518], [-10.263, 14.304, 18.342], [-3.907, 7.941, 18.302], [-8.161, 16.408, 18.396], [-1.766, 10.074, 18.327], [-9.752, 11.64, 19.173], [-3.361, 5.286, 19.065], [-0.17, 2.082, 19.064], [-6.557, 8.472, 19.09], [-7.625, 13.766, 19.153], [-1.225, 7.413, 19.077], [1.935, 4.196, 19.093], [-4.43, 10.592, 19.051], [-0.717, 4.733, 19.819], [-7.089, 11.122, 19.869], [1.444, 6.878, 19.803], [-4.982, 13.232, 19.847], [-11.351, 13.232, 20.76], [-4.974, 6.864, 20.696], [-9.229, 15.356, 20.77], [-2.816, 9.015, 20.675], [0.853, 3.128, 21.515], [-5.47, 9.569, 21.467], [3.011, 5.268, 21.449], [-3.38, 11.65, 21.428], [-8.695, 12.721, 21.594], [-2.309, 6.351, 21.418], [-6.582, 14.85, 21.554], [-0.168, 8.464, 21.449]]}, "structure_relaxed_in_r2scan": {"lattice_angstrom": [[4.247, 4.248, 0.0], [-12.742, 12.744, 0.0], [5.655, -6.006, 39.671]], "species": ["Pd", "Pd", "Pd", "Pd", "Hf", "Hf", "Pd", "Pd", "Pd", "Pd", "Pd", "Pd", "Pd", "Pd", "Pd", "Pd", "Hf", "Hf", "Pd", "Pd", "P", "Pd", "P", "P", "Pd", "Pd", "P", "P", "P", "As", "In", "In", "In", "In", "In", "In", "As", "As", "As", "As", "As", "As", "In", "In", "In", "In", "In", "In", "P", "P", "P", "P", "P", "P", "In", "In", "In", "In", "In", "In", "As", "As", "As", "As", "As", "As", "In", "In", "In", "In", "In", "In", "P", "P", "P", "P", "P", "P", "In", "In", "In", "In", "In", "In", "As", "As", "As", "As", "As", "As", "In", "In", "In", "In", "In", "In", "P", "P", "P", "P", "P", "P", "In", "In", "In", "In", "In", "In", "As", "As", "As", "As", "As", "As", "In", "In", "In", "In", "In", "In", "P", "P", "P", "P", "P", "P", "In", "In", "In", "In", "In", "In", "As", "As", "As", "As", "Pd", "Pd", "Pd", "Pd", "Pd", "Pd", "Pd", "Pd", "Pd", "Pd", "Hf", "Hf", "Pd", "Pd", "Pd", "Pd", "Hf", "Hf", "Pd", "Hf", "Hf", "Pd", "Pd", "Pd", "Pd", "Pd", "Pd", "Pd", "Hf", "Hf", "Pd", "Pd", "Pd", "Pd", "Pd", "Pd", "Pd", "Pd", "Pd", "Pd", "Pd", "Pd", "Hf", "Hf", "Pd", "Pd", "Pd", "Pd", "Hf", "Hf", "Pd", "Pd", "Hf", "Hf", "Pd", "Pd"], "cartesian_positions_angstrom": [[-5.291, 11.835, -17.44], [1.098, 5.49, -17.404], [-1.103, 3.325, -17.386], [-7.415, 9.661, -17.473], [-11.676, 11.777, -16.635], [-5.335, 5.427, -16.524], [-9.495, 13.967, -16.601], [-3.156, 7.596, -16.471], [0.526, 1.667, -15.925], [-3.665, 10.252, -15.882], [2.701, 3.856, -15.83], [-0.511, 7.129, -15.751], [-8.936, 11.283, -15.934], [-5.784, 8.107, -15.8], [-2.648, 5.005, -15.687], [-6.948, 13.262, -15.758], [-6.359, 10.653, -15.077], [0.036, 4.413, -15.101], [-2.1, 2.314, -14.997], [-8.425, 8.623, -15.07], [-3.949, 6.702, -14.356], [-10.622, 12.858, -14.306], [-10.373, 10.545, -14.15], [1.938, 2.456, -14.114], [-8.473, 14.874, -13.906], [-1.834, 10.221, -13.821], [0.301, 6.433, -13.53], [-4.261, 10.681, -13.521], [-8.38, 10.367, -13.222], [-0.35, 2.384, -13.261], [-4.357, 4.447, -12.347], [-4.107, 8.38, -12.312], [-8.495, 12.851, -12.142], [-8.423, 16.851, -12.122], [-4.174, 12.529, -11.749], [-0.026, 4.588, -11.738], [-2.101, 8.477, -10.572], [-2.321, 4.367, -10.541], [-6.149, 8.422, -10.51], [-6.431, 12.717, -10.453], [-10.588, 12.752, -10.48], [2.218, 4.275, -10.456], [-6.372, 10.563, -8.958], [-10.612, 10.621, -8.942], [-2.134, 6.419, -8.933], [-2.115, 10.568, -8.962], [2.12, 2.13, -8.936], [2.127, 6.445, -8.976], [-4.247, 10.62, -7.501], [-8.495, 10.62, -7.501], [0.0, 6.372, -7.501], [-4.247, 6.372, -7.501], [-8.495, 14.868, -7.501], [0.0, 2.124, -7.501], [-4.247, 12.744, -6.048], [-8.495, 12.744, -6.048], [0.0, 8.496, -6.048], [-4.247, 8.496, -6.048], [0.0, 0.0, -6.048], [0.0, 4.248, -6.048], [-6.371, 12.744, -4.501], [-10.618, 12.744, -4.501], [-2.124, 8.496, -4.501], [-6.371, 8.496, -4.501], [2.124, 4.248, -4.501], [-2.124, 4.248, -4.501], [-6.371, 10.62, -2.952], [-10.618, 10.62, -2.952], [-2.124, 6.372, -2.952], [-2.124, 10.62, -2.952], [2.124, 2.124, -2.952], [2.124, 6.372, -2.952], [-4.247, 10.62, -1.5], [-8.495, 10.62, -1.5], [0.0, 6.372, -1.5], [-4.247, 6.372, -1.5], [-8.495, 14.868, -1.5], [0.0, 2.124, -1.5], [-4.247, 12.744, -0.047], [-8.495, 12.744, -0.047], [0.0, 8.496, -0.047], [-4.247, 8.496, -0.047], [0.0, 0.0, -0.047], [0.0, 4.248, -0.047], [-6.371, 12.744, 1.5], [-10.618, 12.744, 1.5], [-2.124, 8.496, 1.5], [-6.371, 8.496, 1.5], [2.124, 4.248, 1.5], [-2.124, 4.248, 1.5], [-6.371, 10.62, 3.048], [-10.618, 10.62, 3.048], [-2.124, 6.372, 3.048], [-2.124, 10.62, 3.048], [2.124, 2.124, 3.048], [2.124, 6.372, 3.048], [-4.247, 10.62, 4.501], [-8.495, 10.62, 4.501], [0.0, 6.372, 4.501], [-4.247, 6.372, 4.501], [-8.495, 14.868, 4.501], [0.0, 2.124, 4.501], [-4.247, 12.744, 5.954], [-8.495, 12.744, 5.954], [0.0, 8.496, 5.954], [-4.247, 8.496, 5.954], [0.0, 0.0, 5.954], [0.0, 4.248, 5.954], [-6.371, 12.744, 7.501], [-10.618, 12.744, 7.501], [-2.124, 8.496, 7.501], [-6.371, 8.496, 7.501], [2.124, 4.248, 7.501], [-2.124, 4.248, 7.501], [-6.342, 10.658, 9.042], [-10.663, 10.616, 9.08], [-2.173, 6.359, 9.074], [-2.131, 10.582, 9.012], [2.171, 2.106, 9.062], [2.155, 6.404, 9.052], [-4.21, 10.641, 10.492], [-0.012, 6.39, 10.461], [0.045, 2.151, 10.51], [-8.491, 10.63, 10.451], [-4.328, 6.339, 10.533], [-8.5, 14.963, 10.622], [-4.939, 8.536, 11.783], [-8.595, 12.723, 11.933], [0.54, 4.329, 11.924], [-7.954, 8.563, 11.944], [-0.129, 8.431, 12.032], [3.646, 4.416, 12.074], [-6.067, 12.311, 13.041], [-1.859, 3.662, 12.999], [-10.287, 14.207, 13.999], [-3.691, 7.852, 14.047], [2.009, 4.05, 14.221], [-6.478, 8.515, 14.228], [-9.73, 11.737, 14.355], [-0.133, 1.976, 14.307], [-1.232, 7.419, 14.345], [-3.329, 5.307, 14.347], [-4.455, 10.615, 14.374], [-7.608, 13.751, 14.44], [-4.909, 13.329, 15.012], [1.417, 6.801, 15.016], [-0.58, 4.806, 15.063], [-7.187, 11.026, 15.103], [-9.238, 15.307, 16.018], [-4.935, 6.9, 15.964], [-11.337, 13.231, 16.046], [-2.844, 9.034, 16.007], [-3.369, 11.683, 16.652], [3.002, 5.256, 16.663], [0.879, 3.184, 16.7], [-0.152, 8.474, 16.65], [-6.545, 14.831, 16.732], [-5.54, 9.531, 16.72], [-2.26, 6.343, 16.722], [-8.689, 12.677, 16.813], [-6.052, 12.158, 17.484], [-1.737, 3.712, 17.436], [0.371, 5.825, 17.453], [-8.16, 10.051, 17.51], [-10.268, 14.288, 18.381], [-3.909, 7.947, 18.324], [-8.158, 16.412, 18.398], [-1.763, 10.081, 18.336], [-9.753, 11.635, 19.176], [-3.367, 5.28, 19.069], [-0.171, 2.087, 19.069], [-6.558, 8.463, 19.106], [-7.614, 13.774, 19.156], [-1.218, 7.43, 19.056], [1.947, 4.211, 19.083], [-4.426, 10.594, 19.069], [-0.699, 4.755, 19.778], [-7.091, 11.118, 19.843], [1.445, 6.87, 19.808], [-4.982, 13.249, 19.851], [-11.374, 13.216, 20.756], [-4.983, 6.842, 20.708], [-9.21, 15.375, 20.765], [-2.805, 9.025, 20.675], [0.878, 3.151, 21.488], [-5.491, 9.55, 21.461], [2.998, 5.283, 21.452], [-3.388, 11.646, 21.453], [-8.685, 12.715, 21.57], [-2.275, 6.355, 21.394], [-6.566, 14.854, 21.552], [-0.172, 8.435, 21.448]]}}, {"contact_face": "(0001)", "contact_strains_percent": [6.9, 2.9], "area_angstrom2": 90.2, "formula": "As25Hf18In45P25Pd56", "electron_barrier_eV": 0.03, "hole_barrier_eV": 0.72, "interface_energy_J_per_m2": 1.0, "k_mesh": [4, 2, 1], "largest_force_eV_per_angstrom": 0.064, "relaxation_settled": true, "thickest_mixed_layer_angstrom": 0.3, "contact_atoms": 74, "contact_atoms_over_3.6_angstrom_from_the_semiconductors": 48, "structure_from_the_learned_potential": {"lattice_angstrom": [[4.247, 4.248, 0.0], [-12.742, 8.496, 0.0], [-4.412, 4.357, 41.946]], "species": ["Pd", "Pd", "Pd", "Hf", "Pd", "Hf", "Pd", "Pd", "Hf", "Pd", "Pd", "Pd", "Pd", "Hf", "Pd", "Pd", "Pd", "Pd", "Pd", "Pd", "Hf", "Pd", "Hf", "Pd", "P", "P", "P", "P", "P", "Pd", "In", "In", "In", "In", "In", "As", "As", "As", "As", "As", "In", "In", "In", "In", "In", "P", "P", "P", "P", "P", "In", "In", "In", "In", "In", "As", "As", "As", "As", "As", "In", "In", "In", "In", "In", "P", "P", "P", "P", "P", "In", "In", "In", "In", "In", "As", "As", "As", "As", "As", "In", "In", "In", "In", "In", "P", "P", "P", "P", "P", "In", "In", "In", "In", "In", "As", "As", "As", "As", "As", "In", "In", "In", "In", "In", "P", "P", "P", "P", "P", "In", "In", "In", "In", "In", "As", "Pd", "As", "As", "As", "As", "Pd", "Pd", "Pd", "Pd", "Pd", "Pd", "Pd", "Hf", "Pd", "Hf", "Pd", "Hf", "Hf", "Hf", "Hf", "Pd", "Pd", "Pd", "Pd", "Pd", "Pd", "Pd", "Pd", "Pd", "Pd", "Pd", "Pd", "Pd", "Pd", "Pd", "Pd", "Pd", "Pd", "Hf", "Hf", "Hf", "Hf", "Hf", "Hf", "Pd", "Pd", "Pd", "Pd", "Pd", "Pd", "Pd", "Pd", "Pd"], "cartesian_positions_angstrom": [[-6.769, 8.902, -17.672], [-6.155, 5.934, -17.688], [-3.326, 5.256, -17.647], [-3.968, 8.126, -17.636], [-8.969, 6.69, -17.628], [-2.57, 2.47, -17.532], [-0.432, 4.614, -17.53], [-7.474, 11.709, -17.534], [-9.661, 9.509, -17.516], [-1.177, 7.409, -17.566], [0.33, 1.81, -17.444], [2.405, 3.857, -17.439], [-4.615, 6.446, -15.562], [-7.257, 7.26, -15.562], [-7.907, 9.953, -15.425], [-3.769, 3.707, -15.361], [-2.431, 8.564, -15.398], [-0.995, 3.131, -15.316], [-5.214, 9.262, -15.391], [1.31, 5.182, -15.291], [4.064, 4.344, -15.286], [-10.087, 7.841, -15.308], [-1.83, 5.835, -15.326], [1.976, 2.26, -15.099], [0.156, 2.045, -13.574], [0.004, 6.308, -13.597], [-8.972, 10.767, -13.54], [-8.629, 6.397, -13.525], [-3.733, 6.357, -13.427], [-6.182, 6.316, -13.332], [-8.585, 8.575, -12.116], [0.034, 4.209, -12.088], [-4.199, 4.163, -12.08], [-4.217, 8.505, -12.065], [-0.016, 0.031, -11.941], [-6.408, 8.509, -10.572], [-2.084, 4.224, -10.518], [-6.328, 4.273, -10.504], [-10.62, 8.488, -10.454], [2.092, 4.257, -10.461], [-6.37, 10.585, -8.942], [-2.119, 6.372, -8.967], [-6.37, 6.4, -8.963], [2.12, 2.127, -8.923], [-2.126, 2.142, -8.925], [-8.495, 6.372, -7.501], [0.0, 6.372, -7.501], [-4.247, 6.372, -7.501], [-8.495, 10.62, -7.501], [0.0, 2.124, -7.501], [-8.495, 8.496, -6.048], [-4.247, 4.248, -6.048], [-4.247, 8.496, -6.048], [0.0, 0.0, -6.048], [0.0, 4.248, -6.048], [-10.618, 8.496, -4.501], [-6.371, 4.248, -4.501], [-6.371, 8.496, -4.501], [2.124, 4.248, -4.501], [-2.124, 4.248, -4.501], [-6.371, 10.62, -2.952], [-2.124, 6.372, -2.952], [-6.371, 6.372, -2.952], [2.124, 2.124, -2.952], [-2.124, 2.124, -2.952], [-8.495, 6.372, -1.5], [0.0, 6.372, -1.5], [-4.247, 6.372, -1.5], [-8.495, 10.62, -1.5], [0.0, 2.124, -1.5], [-8.495, 8.496, -0.047], [-4.247, 4.248, -0.047], [-4.247, 8.496, -0.047], [0.0, 0.0, -0.047], [0.0, 4.248, -0.047], [-10.618, 8.496, 1.5], [-6.371, 4.248, 1.5], [-6.371, 8.496, 1.5], [2.124, 4.248, 1.5], [-2.124, 4.248, 1.5], [-6.371, 10.62, 3.048], [-2.124, 6.372, 3.048], [-6.371, 6.372, 3.048], [2.124, 2.124, 3.048], [-2.124, 2.124, 3.048], [-8.495, 6.372, 4.501], [0.0, 6.372, 4.501], [-4.247, 6.372, 4.501], [-8.495, 10.62, 4.501], [0.0, 2.124, 4.501], [-8.495, 8.496, 5.954], [-4.247, 4.248, 5.954], [-4.247, 8.496, 5.954], [0.0, 0.0, 5.954], [0.0, 4.248, 5.954], [-10.618, 8.496, 7.501], [-6.371, 4.248, 7.501], [-6.371, 8.496, 7.501], [2.124, 4.248, 7.501], [-2.124, 4.248, 7.501], [-6.361, 10.62, 9.023], [-2.115, 6.373, 9.051], [-6.378, 6.376, 9.065], [2.116, 2.12, 9.022], [-2.157, 2.126, 9.034], [-0.016, 2.106, 10.463], [-8.493, 10.607, 10.465], [-4.23, 6.385, 10.514], [-8.524, 6.389, 10.52], [0.0, 6.336, 10.547], [-12.735, 8.486, 11.879], [-4.24, 4.244, 11.981], [-8.529, 8.528, 11.963], [-4.305, 8.505, 11.992], [0.054, 4.186, 11.992], [-6.385, 4.823, 13.443], [-2.078, 6.518, 13.471], [-2.089, 3.983, 13.524], [2.226, 3.779, 13.539], [-10.693, 8.618, 13.559], [-6.439, 8.416, 13.599], [-10.509, 10.457, 15.253], [-7.58, 9.813, 15.402], [-0.698, 2.581, 15.449], [-4.167, 6.09, 15.506], [-9.612, 7.498, 15.465], [-4.795, 8.987, 15.506], [-3.548, 3.248, 15.532], [-8.398, 12.546, 15.532], [1.424, 4.79, 15.584], [-6.929, 6.689, 15.614], [-2.059, 8.139, 15.681], [-1.307, 5.43, 15.758], [0.972, 3.034, 17.584], [-6.046, 10.164, 17.587], [-4.627, 4.533, 17.695], [-8.901, 10.831, 17.609], [-10.936, 8.779, 17.609], [-5.316, 7.312, 17.739], [-8.136, 8.043, 17.684], [-1.075, 0.967, 17.711], [-1.848, 3.728, 17.77], [-7.49, 5.136, 17.801], [-2.566, 6.59, 17.842], [0.369, 5.947, 17.807], [-0.583, 2.599, 19.919], [-7.673, 9.672, 19.882], [-2.026, 8.256, 20.017], [-10.504, 10.376, 19.865], [-4.875, 8.953, 19.965], [-3.472, 3.32, 19.999], [-9.813, 7.525, 19.874], [-4.186, 6.131, 20.027], [1.528, 4.675, 19.914], [-8.371, 12.484, 19.893], [-6.979, 6.824, 19.982], [-1.316, 5.416, 20.022], [-9.319, 9.16, 22.064], [-3.662, 7.794, 22.215], [-2.252, 2.117, 22.08], [-0.113, 4.21, 22.149], [-7.179, 11.271, 22.114], [-5.767, 5.619, 22.266], [2.702, 3.489, 22.099], [-8.648, 6.349, 22.165], [-2.982, 4.959, 22.22], [0.575, 1.39, 22.08], [-6.489, 8.476, 22.154], [-0.833, 7.079, 22.245]]}, "structure_relaxed_in_r2scan": {"lattice_angstrom": [[4.247, 4.248, 0.0], [-12.742, 8.496, 0.0], [-4.415, 4.364, 41.962]], "species": ["Pd", "Pd", "Pd", "Hf", "Pd", "Hf", "Pd", "Pd", "Hf", "Pd", "Pd", "Pd", "Pd", "Hf", "Pd", "Pd", "Pd", "Pd", "Pd", "Pd", "Hf", "Pd", "Hf", "Pd", "P", "P", "P", "P", "P", "Pd", "In", "In", "In", "In", "In", "As", "As", "As", "As", "As", "In", "In", "In", "In", "In", "P", "P", "P", "P", "P", "In", "In", "In", "In", "In", "As", "As", "As", "As", "As", "In", "In", "In", "In", "In", "P", "P", "P", "P", "P", "In", "In", "In", "In", "In", "As", "As", "As", "As", "As", "In", "In", "In", "In", "In", "P", "P", "P", "P", "P", "In", "In", "In", "In", "In", "As", "As", "As", "As", "As", "In", "In", "In", "In", "In", "P", "P", "P", "P", "P", "In", "In", "In", "In", "In", "As", "Pd", "As", "As", "As", "As", "Pd", "Pd", "Pd", "Pd", "Pd", "Pd", "Pd", "Hf", "Pd", "Hf", "Pd", "Hf", "Hf", "Hf", "Hf", "Pd", "Pd", "Pd", "Pd", "Pd", "Pd", "Pd", "Pd", "Pd", "Pd", "Pd", "Pd", "Pd", "Pd", "Pd", "Pd", "Pd", "Pd", "Hf", "Hf", "Hf", "Hf", "Hf", "Hf", "Pd", "Pd", "Pd", "Pd", "Pd", "Pd", "Pd", "Pd", "Pd"], "cartesian_positions_angstrom": [[-6.764, 8.892, -17.668], [-6.149, 5.952, -17.681], [-3.338, 5.263, -17.651], [-3.977, 8.123, -17.636], [-8.984, 6.684, -17.621], [-2.562, 2.463, -17.533], [-0.426, 4.612, -17.538], [-7.491, 11.706, -17.544], [-9.648, 9.524, -17.518], [-1.174, 7.412, -17.583], [0.336, 1.802, -17.464], [2.399, 3.86, -17.453], [-4.6, 6.446, -15.553], [-7.252, 7.267, -15.544], [-7.902, 9.98, -15.432], [-3.773, 3.683, -15.382], [-2.425, 8.584, -15.439], [-0.97, 3.12, -15.331], [-5.214, 9.295, -15.388], [1.266, 5.169, -15.29], [4.046, 4.303, -15.298], [-10.09, 7.866, -15.326], [-1.83, 5.815, -15.328], [1.962, 2.28, -15.13], [0.141, 1.994, -13.566], [-0.038, 6.322, -13.597], [-8.988, 10.756, -13.524], [-8.592, 6.385, -13.504], [-3.702, 6.397, -13.406], [-6.149, 6.241, -13.312], [-8.583, 8.583, -12.139], [0.03, 4.185, -12.135], [-4.208, 4.181, -12.11], [-4.203, 8.513, -12.042], [0.001, 0.01, -11.949], [-6.413, 8.512, -10.574], [-2.085, 4.219, -10.536], [-6.317, 4.279, -10.488], [-10.607, 8.471, -10.458], [2.088, 4.248, -10.486], [-6.368, 10.578, -8.946], [-2.118, 6.363, -8.975], [-6.37, 6.41, -8.962], [2.119, 2.121, -8.946], [-2.126, 2.131, -8.947], [-8.495, 6.372, -7.501], [0.0, 6.372, -7.501], [-4.247, 6.372, -7.501], [-8.495, 10.62, -7.501], [0.0, 2.124, -7.501], [-8.495, 8.496, -6.048], [-4.247, 4.248, -6.048], [-4.247, 8.496, -6.048], [0.0, 0.0, -6.048], [0.0, 4.248, -6.048], [-10.618, 8.496, -4.501], [-6.371, 4.248, -4.501], [-6.371, 8.496, -4.501], [2.124, 4.248, -4.501], [-2.124, 4.248, -4.501], [-6.371, 10.62, -2.952], [-2.124, 6.372, -2.952], [-6.371, 6.372, -2.952], [2.124, 2.124, -2.952], [-2.124, 2.124, -2.952], [-8.495, 6.372, -1.5], [0.0, 6.372, -1.5], [-4.247, 6.372, -1.5], [-8.495, 10.62, -1.5], [0.0, 2.124, -1.5], [-8.495, 8.496, -0.047], [-4.247, 4.248, -0.047], [-4.247, 8.496, -0.047], [0.0, 0.0, -0.047], [0.0, 4.248, -0.047], [-10.618, 8.496, 1.5], [-6.371, 4.248, 1.5], [-6.371, 8.496, 1.5], [2.124, 4.248, 1.5], [-2.124, 4.248, 1.5], [-6.371, 10.62, 3.048], [-2.124, 6.372, 3.048], [-6.371, 6.372, 3.048], [2.124, 2.124, 3.048], [-2.124, 2.124, 3.048], [-8.495, 6.372, 4.501], [0.0, 6.372, 4.501], [-4.247, 6.372, 4.501], [-8.495, 10.62, 4.501], [0.0, 2.124, 4.501], [-8.495, 8.496, 5.954], [-4.247, 4.248, 5.954], [-4.247, 8.496, 5.954], [0.0, 0.0, 5.954], [0.0, 4.248, 5.954], [-10.618, 8.496, 7.501], [-6.371, 4.248, 7.501], [-6.371, 8.496, 7.501], [2.124, 4.248, 7.501], [-2.124, 4.248, 7.501], [-6.357, 10.618, 9.041], [-2.108, 6.373, 9.053], [-6.372, 6.375, 9.076], [2.119, 2.116, 9.042], [-2.15, 2.125, 9.032], [-0.025, 2.102, 10.459], [-8.487, 10.609, 10.481], [-4.216, 6.393, 10.5], [-8.521, 6.379, 10.533], [0.016, 6.339, 10.524], [-12.75, 8.491, 11.905], [-4.204, 4.245, 11.966], [-8.512, 8.521, 11.975], [-4.254, 8.492, 12.033], [0.04, 4.188, 11.971], [-6.31, 4.88, 13.424], [-2.06, 6.569, 13.482], [-2.078, 4.036, 13.516], [2.183, 3.729, 13.514], [-10.694, 8.624, 13.559], [-6.413, 8.376, 13.596], [-10.481, 10.431, 15.283], [-7.578, 9.776, 15.428], [-0.668, 2.583, 15.483], [-4.153, 6.079, 15.551], [-9.649, 7.518, 15.504], [-4.8, 9.007, 15.517], [-3.546, 3.245, 15.519], [-8.454, 12.505, 15.522], [1.449, 4.773, 15.592], [-6.98, 6.721, 15.631], [-2.079, 8.183, 15.685], [-1.283, 5.451, 15.743], [0.98, 3.052, 17.605], [-6.054, 10.136, 17.615], [-4.646, 4.516, 17.682], [-8.913, 10.823, 17.623], [-10.975, 8.774, 17.631], [-5.332, 7.321, 17.744], [-8.171, 8.059, 17.709], [-1.085, 0.969, 17.712], [-1.853, 3.747, 17.766], [-7.512, 5.134, 17.818], [-2.568, 6.605, 17.835], [0.385, 5.961, 17.801], [-0.597, 2.604, 19.928], [-7.699, 9.669, 19.911], [-2.049, 8.256, 20.027], [-10.516, 10.378, 19.874], [-4.891, 8.946, 19.976], [-3.469, 3.33, 19.998], [-9.829, 7.532, 19.895], [-4.19, 6.131, 20.024], [1.533, 4.702, 19.929], [-8.38, 12.484, 19.896], [-6.986, 6.827, 19.977], [-1.311, 5.429, 20.006], [-9.337, 9.145, 22.096], [-3.672, 7.779, 22.223], [-2.264, 2.118, 22.108], [-0.11, 4.208, 22.166], [-7.182, 11.27, 22.126], [-5.76, 5.614, 22.269], [2.686, 3.482, 22.106], [-8.653, 6.337, 22.172], [-2.976, 4.948, 22.222], [0.579, 1.405, 22.094], [-6.488, 8.479, 22.175], [-0.831, 7.088, 22.236]]}}], "notes_on_the_results": {"notes": ["in cells 1 and 2 the two interfaces together are rich in the semiconductor's anions, as the search could choose among a face's endings and add atoms; a real contact with fewer to draw on could have another barrier", "at electron barriers under 0.10 eV the Fermi level is inside r²SCAN's own conduction band, whose electrons may hold the barrier up", "the search could add or remove atoms at the chemical potentials given, as if from a reservoir, and the interface energy includes what that gained; had the two crystals been their only source, with pure elements left over or the alloy's proportions shifted, the same cells would give 1.33 J/m², or less if those elements reacted in turn", "along (001) this ordered alloy is a stack of pure planes, and the search tried only three of each face's four endings, so which parent compound's layer meets the contact, and a surplus of up to a plane, may come from that limit or from only a slight preference"]}, "run_times": ["structure search with the learned potential PET-MAD, 2 runs (169 to 192 atoms): 1,281 to 1,421 s each on 16 vCPUs (AMD EPYC).", "r²SCAN relaxation in our DFT code (192 atoms): 271 s on 60 vCPUs (Intel Xeon).", "r²SCAN single point in our DFT code (192 atoms): 1,736 s on 60 vCPUs (Intel Xeon).", "r²SCAN relaxation in our DFT code (169 atoms): 421 s on 16 vCPUs (AMD EPYC).", "r²SCAN single point in our DFT code (169 atoms): 215 s on 60 vCPUs (Intel Xeon)."]}